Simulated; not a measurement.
{"material": "amorphous SiO₂/largely crystalline HfO₂ with an oxide layer of 75% Tl and 25% Ti", "family": "dipole layers between amorphous silica and largely crystalline hafnia", "design": {"dopant": "Tl", "codopant": "Ti", "share": 25}, "added_cations_1e14_per_cm2": {"Ti": 1.81, "Tl": 5.44}, "method": "Learned potentials made this structure. NEP89 quenched the two films, and PET-MAD relaxed them, and then, with every mass set to 25 u, melted the middle of the stack at 5000 K, held it at 3200 K for 4.5 ps, cooled it to 1400 K in 9 ps and then to 100 K, and relaxed it. r²SCAN at 500 eV (PAW, Γ point, dipole correction) then relaxed it for up to 12 steps, towards 0.12 eV/Å. Atoms tagged 0 stayed where the potentials put them, and those tagged 2 moved as one body. The undoped stacks' and crystalline oxides' values were calculated beforehand in the DFT code, with the same PAW files. A threshold shift is the vacuum step of a blank, which is the same stack with a layer of HfO₂, less this stack's.", "check_against_measurements": "This method missed its check: for six elements, differences between mean shifts were 0.32 V off, where 0.25 was allowed and predicting no change gives 0.44. That supports a large change's direction, and not its size. The other quantities are unchecked. Measured with Ti alone, in other stacks: about +0.25 V for 1 nm of its oxide (Maeng et al., Applied Physics Letters 96, 082905, 2010). No measured shift was compared for Tl.", "limits": "There is no silicon channel, gate metal or fixed charge, and the layer was put at the interface by hand. The potentials have no explicit long-range electrostatics. PET-MAD's energies favour large dipoles more than r²SCAN's do, so it probably exaggerates differences between layers. The slab's free faces can set its gap. The melt's height is fixed by an assumed volume for each oxide, which the added thickness mostly repeats.", "note": "This is one small glass. Its step scatters from glass to glass by 0.6 to 1.2 V, depending on the layer, so only the mean of many is a prediction. A state's shares are as the DFT code divides it among the atoms, and another division would give other shares.", "zero_of_the_shifts": "The blank only adds HfO₂ to HfO₂, which should shift nothing, yet its vacuum step lies 0.26 ± 0.05 V from that of the stack with no layer, for an unknown cause. So the zero of these shifts is unsure by about that much, and those from the blank were mostly more negative than the measured ones.", "threshold_shift_of_all_cells_V": {"mean": -0.962, "standard_error": 0.072, "cells": 125, "mean_from_the_stack_with_no_layer": -0.69}, "r2SCAN": {"vacuum_step_hafnia_less_silica_eV": -0.967, "slab_gap_eV": 2.729, "highest_filled_state_shares": {"Si": 0.02, "O": 0.63, "Hf": 0.03, "Ti": 0.01, "Tl": 0.32}, "lowest_empty_state_shares": {"Si": 0.01, "O": 0.19, "Hf": 0.01, "Ti": 0.77, "Tl": 0.02}, "threshold_shift_V": -0.66, "largest_force_left_eV_per_angstrom": 0.095, "dopants": {"Ti": {"effective_coordination_number": 4.36, "oxygen_bond_angstrom": 1.866, "share_of_its_oxygens_on_Si": 0.56, "share_of_its_oxygens_on_Hf": 0.56}, "Tl": {"effective_coordination_number": 3.77, "oxygen_bond_angstrom": 2.649, "share_of_its_oxygens_on_Si": 0.44, "share_of_its_oxygens_on_Hf": 0.61}}, "Si_O_Si_bridges": 43, "oxygens_on_one_Si": 11, "O_O_bonds": 0}, "structure_from_the_learned_potentials": {"cell_angstrom": [10.5, 10.5, 29.0], "elements": "Si Si O O Si O O Si O Si Si Si O O O O Si Si O O O O Si O O O O O Si O Si O O O O O Si O Si O Si O O O O O O O O O Si O Si Si Si Si O Si O O O O O Si Si O O O O O O Si O O O O O O Hf O O O O O Hf O O Hf O Hf O O Hf O O O Hf Hf O Hf Hf O O Hf O O O O Hf Hf O Hf Hf Hf O O O O Hf O O O O O O O Hf O Hf Hf O O Hf O O O O Hf Hf Hf O Hf O O O O O O Ti Tl Tl O Tl Tl Ti O Tl Tl O", "tags": "100111101110010111010010101001011010100111000111111010001110000100111010112212212112222221111121121222211212222121211112221111112122212121211122111111111111111", "positions_angstrom": [[6.494, 6.273, 12.682], [10.06, 7.42, 6.318], [2.42, 7.739, 7.456], [5.285, 1.77, 13.053], [8.938, 0.558, 13.028], [0.621, 3.605, 9.361], [6.188, 6.104, 9.417], [6.4, 3.985, 6.864], [6.176, 0.121, 11.101], [1.516, 1.754, 12.072], [8.093, 2.687, 11.183], [7.18, 6.887, 6.012], [9.618, 8.591, 7.37], [5.098, 9.737, 13.58], [2.889, 2.609, 8.38], [0.704, 9.566, 10.022], [0.363, 4.053, 10.88], [7.299, 4.927, 9.496], [6.654, 5.325, 5.922], [0.182, 5.625, 11.315], [2.307, 5.9, 5.661], [6.117, 7.909, 5.281], [4.749, 6.288, 10.122], [0.992, 3.598, 6.854], [4.114, 4.755, 9.937], [8.722, 7.001, 5.452], [9.548, 7.838, 10.541], [6.251, 1.048, 8.428], [8.091, 9.01, 7.734], [5.182, 6.467, 11.704], [3.432, 8.661, 8.306], [2.087, 1.052, 10.686], [0.023, 1.347, 12.55], [0.709, 1.144, 8.302], [6.999, 3.833, 10.7], [4.889, 4.062, 7.434], [9.235, 6.358, 10.951], [2.571, 5.163, 8.135], [4.986, 8.916, 5.906], [0.721, 8.53, 12.54], [1.576, 0.212, 9.343], [9.099, 9.969, 11.822], [0.806, 8.001, 5.414], [0.138, 6.085, 7.079], [6.625, 2.439, 6.283], [6.063, 2.368, 18.464], [8.139, 1.563, 10.024], [7.969, 6.339, 11.988], [9.453, 3.483, 11.317], [8.755, 5.569, 9.647], [5.97, 0.395, 12.742], [2.778, 10.134, 8.299], [10.321, 9.016, 11.327], [1.266, 2.675, 8.189], [3.678, 4.028, 8.5], [6.469, 0.862, 6.803], [3.878, 7.622, 9.619], [6.608, 0.916, 19.025], [6.417, 5.027, 13.695], [7.447, 4.266, 8.063], [7.717, 10.283, 6.747], [4.834, 8.659, 7.512], [3.55, 8.438, 5.219], [7.04, 0.408, 9.733], [1.484, 5.181, 6.909], [7.299, 7.582, 7.497], [1.54, 3.375, 11.766], [7.743, 9.535, 9.225], [8.001, 1.882, 12.577], [5.354, 0.035, 5.878], [7.358, 10.379, 13.622], [2.321, 7.546, 5.841], [10.204, 9.954, 17.818], [0.096, 4.607, 19.7], [3.714, 4.431, 23.73], [6.159, 7.926, 23.777], [10.361, 0.842, 19.885], [6.479, 6.174, 21.965], [7.596, 0.926, 22.245], [5.166, 0.559, 19.71], [3.758, 6.171, 21.769], [7.684, 8.026, 16.01], [2.714, 7.865, 20.209], [9.013, 9.673, 21.768], [7.596, 4.425, 22.251], [8.967, 7.926, 23.726], [3.713, 0.927, 23.72], [2.348, 7.923, 22.247], [6.154, 0.921, 23.77], [3.973, 6.236, 19.637], [2.615, 0.939, 20.043], [10.377, 2.968, 15.071], [9.236, 9.619, 19.52], [7.808, 1.11, 20.118], [8.961, 0.928, 23.722], [6.121, 6.206, 17.296], [1.714, 4.319, 18.339], [10.261, 6.174, 23.354], [2.706, 9.787, 17.975], [2.348, 4.425, 22.251], [5.012, 9.672, 23.349], [6.478, 2.676, 21.963], [1.233, 9.674, 21.967], [9.487, 4.109, 16.445], [2.774, 4.387, 20.162], [6.158, 4.421, 23.781], [3.117, 2.813, 18.029], [9.006, 2.679, 21.769], [5.01, 6.172, 23.357], [2.344, 0.926, 22.249], [3.757, 2.682, 21.77], [9.336, 6.232, 19.666], [7.599, 7.923, 22.251], [4.192, 2.678, 19.627], [1.228, 6.173, 21.96], [0.518, 2.626, 18.159], [7.248, 4.102, 16.235], [10.299, 7.948, 19.695], [9.559, 2.756, 19.693], [8.965, 4.431, 23.727], [3.76, 9.671, 21.764], [1.227, 2.674, 21.96], [0.656, 5.076, 16.849], [4.971, 8.034, 19.036], [8.595, 5.713, 17.891], [8.55, 3.005, 18.021], [1.242, 0.715, 18.228], [7.749, 7.893, 19.666], [10.26, 9.673, 23.356], [6.623, 8.114, 17.843], [0.909, 7.922, 23.777], [0.904, 0.926, 23.778], [5.01, 2.674, 23.356], [7.94, 4.443, 20.128], [0.908, 4.422, 23.777], [9.081, 5.594, 15.076], [3.717, 7.925, 23.719], [3.671, 9.571, 19.653], [10.258, 2.674, 23.354], [7.204, 5.922, 15.439], [5.211, 4.56, 19.451], [6.926, 4.364, 18.264], [6.484, 9.672, 21.957], [9.007, 6.176, 21.768], [5.438, 9.101, 16.292], [6.436, 7.414, 13.868], [7.252, 10.14, 18.229], [2.263, 1.499, 13.485], [6.413, 9.034, 14.786], [2.979, 7.858, 16.382], [4.189, 3.79, 13.166], [1.439, 0.854, 16.14], [3.074, 8.833, 12.178], [4.102, 1.207, 15.59], [0.629, 1.416, 14.662], [2.932, 5.966, 18.044], [10.193, 8.584, 15.805], [0.879, 5.944, 14.085], [9.617, 0.296, 14.515]]}, "structure_after_r2SCAN": {"cell_angstrom": [10.5, 10.5, 29.0], "elements": "Si Si O O Si O O Si O Si Si Si O O O O Si Si O O O O Si O O O O O Si O Si O O O O O Si O Si O Si O O O O O O O O O Si O Si Si Si Si O Si O O O O O Si Si O O O O O O Si O O O O O O Hf O O O O O Hf O O Hf O Hf O O Hf O O O Hf Hf O Hf Hf O O Hf O O O O Hf Hf O Hf Hf Hf O O O O Hf O O O O O O O Hf O Hf Hf O O Hf O O O O Hf Hf Hf O Hf O O O O O O Ti Tl Tl O Tl Tl Ti O Tl Tl O", "tags": "100111101110010111010010101001011010100111000111111010001110000100111010112212212112222221111121121222211212222121211112221111112122212121211122111111111111111", "positions_angstrom": [[6.533, 6.34, 12.61], [10.06, 7.42, 6.318], [2.42, 7.739, 7.456], [5.451, 1.932, 12.896], [9.081, 0.717, 12.979], [0.601, 3.616, 9.324], [6.162, 6.137, 9.359], [6.4, 3.985, 6.864], [6.26, 0.153, 11.082], [1.638, 1.867, 11.938], [8.145, 2.797, 11.146], [7.18, 6.887, 6.012], [9.618, 8.591, 7.37], [5.232, 9.876, 13.553], [2.889, 2.609, 8.38], [0.788, 9.599, 10.049], [0.411, 4.142, 10.824], [7.316, 5.005, 9.46], [6.654, 5.325, 5.922], [0.245, 5.728, 11.182], [2.307, 5.9, 5.661], [6.117, 7.909, 5.281], [4.741, 6.295, 10.098], [0.992, 3.598, 6.854], [4.114, 4.759, 9.931], [8.722, 7.001, 5.452], [9.587, 7.939, 10.577], [6.251, 1.048, 8.428], [8.091, 9.01, 7.734], [5.189, 6.485, 11.674], [3.432, 8.661, 8.306], [2.188, 1.136, 10.579], [0.15, 1.458, 12.413], [0.709, 1.144, 8.302], [7.04, 3.928, 10.678], [4.889, 4.062, 7.434], [9.271, 6.438, 10.877], [2.571, 5.163, 8.135], [4.986, 8.916, 5.906], [0.792, 8.666, 12.579], [1.613, 0.238, 9.323], [9.186, 10.093, 11.8], [0.806, 8.001, 5.414], [0.138, 6.085, 7.079], [6.625, 2.439, 6.283], [6.595, 2.56, 18.198], [8.169, 1.652, 9.999], [7.989, 6.39, 11.889], [9.485, 3.633, 11.276], [8.753, 5.71, 9.549], [6.083, 0.516, 12.7], [2.778, 10.134, 8.299], [10.389, 9.1, 11.351], [1.266, 2.675, 8.189], [3.678, 4.028, 8.5], [6.469, 0.862, 6.803], [3.865, 7.633, 9.618], [7.131, 1.103, 18.754], [6.539, 5.117, 13.65], [7.447, 4.266, 8.063], [7.717, 10.283, 6.747], [4.834, 8.659, 7.512], [3.55, 8.438, 5.219], [7.1, 0.461, 9.718], [1.484, 5.181, 6.909], [7.299, 7.582, 7.497], [1.635, 3.494, 11.668], [7.798, 9.58, 9.216], [8.137, 2.026, 12.557], [5.354, 0.035, 5.878], [7.492, 10.54, 13.579], [2.321, 7.546, 5.841], [10.676, 10.115, 17.573], [0.631, 4.842, 19.392], [4.257, 4.641, 23.454], [6.702, 8.135, 23.502], [10.868, 1.021, 19.647], [7.022, 6.383, 21.69], [8.139, 1.135, 21.97], [5.687, 0.747, 19.424], [4.301, 6.38, 21.493], [8.019, 8.184, 15.73], [3.232, 8.066, 19.927], [9.556, 9.883, 21.493], [8.14, 4.634, 21.976], [9.51, 8.135, 23.45], [4.256, 1.136, 23.445], [2.891, 8.132, 21.971], [6.698, 1.131, 23.494], [4.489, 6.429, 19.369], [3.146, 1.148, 19.763], [10.768, 3.153, 14.827], [9.722, 9.82, 19.272], [8.326, 1.319, 19.842], [9.504, 1.137, 23.446], [6.567, 6.369, 17.123], [2.238, 4.526, 18.032], [10.804, 6.383, 23.079], [3.22, 9.985, 17.703], [2.891, 4.634, 21.976], [5.556, 9.881, 23.073], [7.021, 2.885, 21.687], [1.776, 9.884, 21.692], [9.916, 4.358, 16.17], [3.285, 4.584, 19.87], [6.701, 4.63, 23.505], [3.704, 3.078, 17.715], [9.55, 2.888, 21.493], [5.553, 6.382, 23.081], [2.888, 1.135, 21.974], [4.3, 2.891, 21.495], [9.866, 6.447, 19.402], [8.142, 8.133, 21.975], [4.705, 2.877, 19.352], [1.772, 6.382, 21.684], [1.111, 2.794, 17.98], [7.706, 4.278, 16.038], [10.814, 8.159, 19.433], [10.119, 2.972, 19.433], [9.508, 4.641, 23.451], [4.304, 9.881, 21.489], [1.771, 2.884, 21.684], [1.154, 5.245, 16.526], [5.51, 8.22, 18.858], [9.074, 5.962, 17.625], [9.11, 3.23, 17.768], [1.702, 0.853, 18.004], [8.265, 8.082, 19.464], [10.803, 9.882, 23.08], [7.128, 8.269, 17.659], [1.452, 8.131, 23.501], [1.447, 1.135, 23.503], [5.553, 2.884, 23.08], [8.491, 4.647, 19.864], [1.451, 4.631, 23.501], [9.43, 5.789, 14.784], [4.26, 8.134, 23.444], [4.197, 9.765, 19.386], [10.802, 2.884, 23.078], [7.546, 6.076, 15.232], [5.736, 4.746, 19.246], [7.43, 4.549, 18.059], [7.027, 9.882, 21.682], [9.55, 6.385, 21.493], [5.806, 9.26, 16.25], [6.534, 7.52, 13.751], [7.771, 10.309, 17.982], [2.444, 1.563, 13.295], [6.639, 9.149, 14.673], [3.333, 8.025, 16.126], [4.288, 3.831, 13.359], [1.83, 1.032, 15.933], [3.195, 8.932, 12.18], [4.454, 1.328, 15.652], [0.888, 1.53, 14.516], [3.452, 6.184, 17.759], [10.54, 8.708, 15.512], [1.27, 6.076, 13.843], [9.8, 0.489, 14.447]]}, "run_times": ["melt and quench of 2 cells with the learned potential PET-MAD, 64 runs (159 atoms): 1,997 to 5,311 s each on 4 vCPUs (AMD EPYC, Intel Xeon).", "r²SCAN relaxation, 125 runs (159 atoms): 112 to 1,273 s each on 16 vCPUs (AMD EPYC, Intel Xeon).", "HSE06 single point, 4 runs (159 atoms): 459 to 720 s each on 16 vCPUs (AMD EPYC)."]}